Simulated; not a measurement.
{"formula": "LaMg2Ga2", "space_group": "P4/mmm", "property": "Bader charges", "method": {"name": "r²SCAN, with Bader's analysis of the density", "program": "our DFT code", "known_error": "In our tests on over 100 crystals, our DFT code's and VASP's mean charges of an element differed by 0.01 e in the median, and by about 0.3 e at most, in perchlorates, where our DFT code's match a calculation with all the electrons."}, "notes": ["A Bader charge is not an oxidation state: in a salt it's usually smaller, and in an alloy it also counts how the atoms share the space.", "Our own script averages the atoms' charges, and gives any maximum of the density on a bond between two like atoms of a non-metal or metalloid to those atoms.", "Electrons between the atoms, as in an electride, count as an atom's unless the density has a maximum there."], "caution": "The crystal's structure or ground state is in some doubt; see the notes after the results.", "values": {"mean_charges_e": {"La": 1.4, "Mg": 1.29, "Ga": -1.98}, "mean_basin_volumes_Å3": {"La": 25.3, "Mg": 9.5, "Ga": 35.5}}, "structure": {"cell": {"a": 4.395, "c": 5.971}, "sites": [["La", "1a", 0, 0, 0], ["Mg", "2e", 0, 0.5, 0.5], ["Ga", "2h", 0.5, 0.5, 0.2061]], "relaxed_in": "r²SCAN", "starting_structure": "a calculated one, made by putting other elements into a structure from the Materials Project or the Crystallography Open Database and relaxing it with the learned potential PET-OMat"}, "ground_state": {"method": "r²SCAN", "program": "our DFT code", "energy_above_hull_meV_per_atom": 37, "magnetic_order": "none"}, "notes_on_the_results": {"notes": ["The remaining notes are on the crystal's structure and ground state.", "The crystal lies 37 meV per atom above another structure of this formula, one from OQMD in space group I4/mmm."]}, "run_times": {"this_property": ["Our DFT code, r²SCAN single point with Bader charges (5 atoms, 768 k-points): 13 s on 4 vCPUs (AMD EPYC)."]}}